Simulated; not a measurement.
{"formula": "Nb2VSe2S4", "space_group": "P3m1", "property": "Bader charges", "method": {"name": "r²SCAN+rVV10, with Bader's analysis of the density", "program": "our DFT code", "known_error": "In our tests on over 100 crystals, our DFT code's and VASP's mean charges of an element differed by 0.01 e in the median, and by about 0.3 e at most, in perchlorates, where our DFT code's match a calculation with all the electrons."}, "notes": ["A Bader charge is not an oxidation state: in a salt it's usually smaller, and in an alloy it also counts how the atoms share the space.", "Our own script averages the atoms' charges, and gives any maximum of the density on a bond between two like atoms of a non-metal or metalloid to those atoms.", "Electrons between the atoms, as in an electride, count as an atom's unless the density has a maximum there.", "The remaining notes are on the crystal's structure and ground state.", "Without a U, r²SCAN+rVV10 can turn an insulating sulfide or selenide with moments into a metal, as r²SCAN did GaV₄S₈ in our tests, though most such metals had no gap in HSE06 either.", "r²SCAN+rVV10 can give a metal moments that are too large, or that the real one lacks, and can choose the wrong order."], "caution": "The crystal's structure or ground state is in some doubt; see the notes after the results.", "values": {"mean_charges_e": {"Nb": 1.73, "V": 1.36, "Se": -0.67, "S": -0.87}, "mean_basin_volumes_Å3": {"Nb": 12.6, "V": 9.9, "Se": 27.1, "S": 24.1}}, "structure": {"cell": {"a": 3.34, "c": 19.221}, "sites": [["Nb", "1a", 0, 0, 0], ["Nb", "1b", "1/3", "2/3", 0.3204], ["V", "1a", 0, 0, 0.6468], ["Se", "1b", "1/3", "2/3", 0.5646], ["Se", "1b", "1/3", "2/3", 0.729], ["S", "1a", 0, 0, 0.2392], ["S", "1a", 0, 0, 0.4016], ["S", "1b", "1/3", "2/3", 0.0812], ["S", "1b", "1/3", "2/3", 0.9188]], "relaxed_in": "r²SCAN+rVV10", "starting_structure": "a calculated one from the Alexandria database"}, "ground_state": {"method": "r²SCAN+rVV10", "program": "our DFT code", "energy_above_hull_meV_per_atom": 68, "magnetic_order": "ferromagnetic", "kind_of_order_is_decided_in_this_method": false}, "notes_on_the_results": {"notes": ["The remaining notes are on the crystal's structure and ground state.", "The magnetic order is undecided, since the lowest states are too close to rank with confidence."]}, "run_times": {"this_property": ["Our DFT code, r²SCAN+rVV10 single point with Bader charges (9 atoms, 450 k-points, spin-polarised): 51 s on 16 vCPUs (AMD EPYC)."]}}